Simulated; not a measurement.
{"material": "amorphous Zr₂Al₂O₇", "defect": "interstitial Na", "method": "These results are calculated by density functional theory, in the hybrid HSE06 unless a key names another functional. The film is modelled by 6 periodic cells, with no surface, which were chosen from 8 for a low energy and a wide gap. First the learned potential PET-MAD-S 1.6 quenched them from the melt at about 60 K/ps, with springs to keep hot anions from pairing. r²SCAN then aged each by keeping whichever of over 100 local disturbances lowered it, and r²SCAN+rVV10 relaxed it to zero stress. Plain r²SCAN then relaxed its atoms once more. Each site is a random hollow of a cell. The film only relaxes about the defect, and isn't melted or annealed with it, so an impurity that was there during growth may be bonded otherwise. The search can move the defect by a bond or more, and to another place at each charge. Our plane-wave PAW DFT code relaxed each charge at fixed volume and spin, first in r²SCAN (500 eV) from distorted starts and from the neighbouring charges' structures, and then in HSE06 (450 eV) from the best of those, at Γ. Spin–orbit coupling and zero-point motion are left out. Charged cells have Kumagai and Oba's correction, and vertical levels that of Gake et al., both in our own code, with the film's dielectric constants from perturbation theory in r²SCAN, at Γ in one to three of its cells.", "known_error": "In our tests, mostly on vacancies, H and main-group guests in oxides and nitrides, a site's thermodynamic level in HSE06 moved by 0.05 eV in VASP at the same structures (root mean square), by 0.2 in a cell four times as large, and by 0.2 with 60% more starts, which moved a mean of six sites by 0.1. Most hardly moved, and a few by 1 eV or more. Those starts moved HSE06's vertical levels by 0.4 eV, and formation energies in both HSE06 and r²SCAN by 0.2, apart from two sites in Si₃N₄. Where we compared them, HSE06's gaps of such cells lay from about 1.5 eV under measured ones (SiO₂ and AlN) to about 1 over (Nb₂O₅), so whether a level near an edge is in a real film's gap isn't settled.", "check_against_measurements": "In HSE06, eleven vertical levels in amorphous oxides were 0.9 eV from measured absorption, photoemission and detrapping energies (root mean square), which misses our bar of 0.6, though an absorption also has the attraction that these leave out. The error in a change was 1.2 eV, against 2.1 for predicting none. HSE06's thermodynamic levels in two silicate glasses failed against redox potentials in melts: under 80% of pairs were in order, and changes were worse than predicting none. A melt compensates each charge and these cells don't, and the errors follow the defect's charge, by about 1 eV for each unit.", "definitions": "A level is the Fermi level at which two relaxed charges are equal in energy, whatever barrier lies between them. A vertical level keeps the atoms of its first charge, and has no attraction between electron and hole. Each method's edges are its own highest filled and lowest empty levels of the same cell with nothing added. They can be tail states, and they and the film's own traps can lie on the miscoordinated atoms that a fast quench leaves. U is the level at which a charge gains an electron less that at which it loses one. It is given only at sites where every carrier is on or beside the defect, and the spin on the Na changes in both steps with no bond between anions made or broken, so its mean needn't be the difference of the mean levels. A carrier counts as spread if under about half of it lies in a sphere of 15 atoms' volume. So small a cell can't hold a shallow, hydrogen-like state. A state with no unpaired electron is spin-restricted. Each method has its own state of each charge, which is the lowest that it found, except that one with a spread carrier has to be 0.7 eV lower to count, and one with a carrier trapped elsewhere 0.5 eV. Charges that weren't tried can be lower, as the film itself can trap further carriers. A bond is any contact within 0.45 Å of the covalent radii's sum that no third atom bridges at over 80°. Formation energies have the Fermi level at the method's own valence edge, and exchange atoms with bcc Na. They leave out what the glass itself gained, where undoing the defect shows a gain. If the Na held all the change, its formal valence would be the charge. An atom's spin or share is that in its Voronoi cell.", "charges_tried": ["+1", "0"], "site": "3 of 6", "place_angstrom": [10.11, 5.97, 3.58], "the_host_cells_atoms_by_number_of_bonds_in_r2scan": {"Al": {"4": 6, "5": 11, "6": 3}, "O": {"2": 1, "3": 41, "4": 27, "5": 1}, "Zr": {"6": 5, "7": 9, "8": 6}}, "structure_before_relaxing_made_from_the_r2scan_host": {"lattice_angstrom": [[10.714, -0.112, -0.117], [-0.111, 10.955, 0.181], [-0.117, 0.184, 10.579]], "positions_angstrom": {"Al1": [8.22, 5.97, 4.53], "Al2": [-0.12, 9.54, 8.45], "Al3": [1.67, 11.92, 8.99], "Al4": [3.03, 5.37, 9.95], "Al5": [2.36, 6.04, 5.57], "Al6": [3.88, 1.42, 3.73], "Al7": [2.24, 8.37, 7.06], "Al8": [3.09, 9.42, 4.25], "Al9": [5.32, 5.04, 1.35], "Al10": [0.44, 10.5, 5.94], "Al11": [8.19, 6.18, 1.5], "Al12": [6.21, 10.92, 4.42], "Al13": [10.07, 7.25, 6.2], "Al14": [9.05, 4.87, 7.51], "Al15": [2.43, 8.72, 9.98], "Al16": [0.48, 9.7, 2.77], "Al17": [6.4, 0.67, 9.99], "Al18": [9.58, 0.92, 4.0], "Al19": [8.04, 8.99, 10.18], "Al20": [10.27, 1.46, 7.39], "O21": [3.46, 7.43, 6.14], "O22": [1.35, 4.75, 6.34], "O23": [5.18, 2.95, 7.46], "O24": [4.55, 4.38, 10.53], "O25": [7.58, 3.0, 1.59], "O26": [10.49, 10.19, 4.18], "O27": [0.03, 1.33, 9.42], "O28": [7.52, 8.66, 8.51], "O29": [3.18, 10.85, 3.2], "O30": [9.52, 5.05, 0.88], "O31": [9.71, 9.64, 9.77], "O32": [1.08, 7.31, 6.11], "O33": [3.54, 7.08, 9.63], "O34": [7.69, 10.77, 10.78], "O35": [8.66, 0.64, 7.5], "O36": [5.28, 4.23, 2.88], "O37": [8.04, 10.95, 4.48], "O38": [4.25, 8.09, 3.63], "O39": [9.62, 4.55, 9.16], "O40": [3.62, 9.01, 1.01], "O41": [9.45, 2.41, 0.06], "O42": [1.24, 5.3, 9.75], "O43": [9.86, 9.13, 6.68], "O44": [9.32, 5.28, 5.77], "O45": [4.66, 10.03, 5.07], "O46": [3.22, 2.28, 2.34], "O47": [9.79, 1.19, 2.27], "O48": [10.56, 1.17, 5.52], "O49": [6.85, 3.41, 5.56], "O50": [5.54, 9.14, 7.09], "O51": [0.85, 3.25, 1.36], "O52": [8.86, 7.26, 0.18], "O53": [2.43, 5.87, 3.78], "O54": [8.99, 2.66, 4.07], "O55": [9.31, 3.02, 7.04], "O56": [4.94, 0.8, 0.14], "O57": [1.74, 8.62, 3.27], "O58": [7.41, 7.53, 2.46], "O59": [2.77, 5.2, 1.28], "O60": [2.07, 10.51, 10.01], "O61": [8.18, 5.06, 3.06], "O62": [6.55, 6.13, 5.12], "O63": [6.73, 2.38, 9.48], "O64": [6.9, 5.35, 0.56], "O65": [1.14, 8.31, 8.6], "O66": [1.11, 2.54, 7.71], "O67": [3.78, 1.5, 5.49], "O68": [9.22, 7.45, 4.58], "O69": [6.28, -2.27, 10.36], "O70": [6.42, 0.61, 5.99], "O71": [7.17, 8.8, 5.33], "O72": [0.19, 4.42, 3.54], "O73": [3.35, 1.3, 7.99], "O74": [9.58, 9.36, 1.94], "O75": [1.88, 2.93, 4.71], "O76": [3.47, 9.21, 8.28], "O77": [1.38, 7.54, 0.54], "O78": [9.65, 6.64, 7.86], "O79": [4.77, 6.65, 1.66], "O80": [1.06, -0.05, 1.41], "O81": [2.39, 2.13, 10.19], "O82": [5.61, 6.62, 7.51], "O83": [6.43, 9.87, 2.97], "O84": [0.66, 10.96, 7.73], "O85": [7.36, 4.45, 8.02], "O86": [3.86, 4.81, 5.86], "O87": [3.2, 4.16, 8.53], "O88": [5.94, 11.2, 8.5], "O89": [2.13, 9.81, 5.86], "O90": [5.67, 1.46, 3.52], "Zr91": [3.04, 0.32, 0.98], "Zr92": [10.71, 3.5, 5.26], "Zr93": [9.77, 0.45, 11.0], "Zr94": [5.72, 4.83, 6.61], "Zr95": [4.5, 0.0, 6.83], "Zr96": [7.2, 2.18, 7.24], "Zr97": [2.76, 7.1, 2.16], "Zr98": [7.54, 9.91, 7.02], "Zr99": [5.23, 8.06, 8.8], "Zr100": [9.63, 3.32, 2.13], "Zr101": [2.14, 3.94, 2.8], "Zr102": [8.36, 9.04, 3.54], "Zr103": [10.45, 6.58, 9.86], "Zr104": [5.53, 8.5, 1.83], "Zr105": [5.37, 7.84, 5.46], "Zr106": [7.83, 4.01, 10.19], "Zr107": [4.36, 2.7, 9.4], "Zr108": [0.49, 3.38, 9.95], "Zr109": [6.79, 3.18, 3.46], "Zr110": [2.87, 3.12, 6.61], "Na111": [10.11, 5.97, 3.58]}}, "gap_in_hse06_ev": 5.06, "gap_in_r2scan_ev": 3.94, "levels": [{"charges": "+1/0", "above_valence_edge_in_hse06_ev": 4.56, "below_conduction_edge_in_hse06_ev": 0.5, "above_valence_edge_in_r2scan_ev": 3.77, "notes_on_hse06": ["Here a carrier lies mainly on the film's atoms beyond the defect's first neighbours at charge 0, in a trap that the film has anyway or that the defect made."]}], "states_in_hse06": [{"charge": "+1", "unpaired_electrons": 0, "lowest_of_the_charges_tried_at_fermi_levels": "below 4.56 eV", "formation_energy_in_r2scan_ev": -3.64, "correction_included_in_hse06_ev": 0.24, "bonds_of_the_added_Na": "O at 2.23, O at 2.28, O at 2.29, O at 2.38, O at 2.54 Å", "unpaired_electrons_tried_in_either_method": [0], "starts": {"HSE06": 1, "r²SCAN": 6}, "largest_force_ev_per_angstrom": 0.021, "relaxed_positions_of_atoms_that_moved_over_0.15_angstrom": {"Na111": [11.0, 6.62, 3.57]}}, {"charge": "0", "unpaired_electrons": 1, "carriers": "some trapped elsewhere in the film", "lowest_of_the_charges_tried_at_fermi_levels": "above 4.56 eV", "formation_energy_in_r2scan_ev": 0.13, "bonds_of_the_added_Na": "O at 2.23, O at 2.27, O at 2.29, O at 2.38, O at 2.56 Å", "atoms_with_most_spin": [{"atom": "Zr96", "spin": 0.48, "from_the_added_atom_angstrom": 6.8, "bonds": "O at 2.16, O at 2.18, O at 2.21, O at 2.28, O at 2.29, O at 2.31, O at 2.34, O at 2.84 Å"}, {"atom": "Zr106", "spin": 0.17, "from_the_added_atom_angstrom": 5.8, "bonds": "O at 2.07, O at 2.08, O at 2.13, O at 2.15, O at 2.19, O at 2.28, O at 2.54 Å"}], "unpaired_electrons_tried_in_either_method": [1], "starts": {"HSE06": 2, "r²SCAN": 14}, "largest_force_ev_per_angstrom": 0.041, "relaxed_positions_of_atoms_that_moved_over_0.15_angstrom": {"O63": [6.58, 2.35, 9.53], "O88": [5.88, 10.99, 8.58], "Zr96": [7.28, 2.32, 7.29], "Na111": [10.98, 6.61, 3.55]}}]}